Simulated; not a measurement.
{"formula": "Cs3K2YF9", "space_group": "P-3m1", "property": "relaxed structure and formation energy", "method": {"name": "r²SCAN", "program": "dft", "known_error": "On oxides and halides in our tests, it missed measured formation enthalpies by 0.07 eV per atom and volumes by 1% on average. Its competing phases and elements may have used any of our builds. Put on one zero, their energies agreed within 0.13 meV per atom in nine of ten, but about one magnetic run in fifty ended in another state."}, "notes": ["The hull is built from a list of measured and predicted phases of these elements, in the same method. Most of those were relaxed by a learned potential and then loosely by DFT, which in a few left the potential's cell as it was.", "In our tests the cohesive energies of 22 transition metals missed by 0.4 eV per atom on average, and a compound carries its elements' errors in proportion.", "The states at the Fermi level are averaged over about 0.1 eV.", "A label such as Cs1 counts that element's sites, in the structure's order.", "The formation energy is relative to bcc Cs, bcc K, hcp Y (ferromagnetic in r²SCAN, unlike the real metal; the moments lower that metal by about 40 meV per Y atom) and F₂ molecules.", "Our list of phases has no other structure of this formula, so none was compared.", "r²SCAN can give a metal moments that are too large, or that the real one lacks, and can choose the wrong order."], "caution": "Some of these results are doubtful; see the notes after them.", "values": {"formation_energy_eV_per_atom": -3.135, "energy_above_hull_meV_per_atom": 64, "cohesive_energy_eV_per_atom": 4.19, "band_gap_eV": 0.0, "states_at_fermi_level_per_eV_per_atom": 0.5, "unenhanced_sommerfeld_coefficient_mJ_per_K2_per_mol_of_atoms": 1.18, "density_g_per_cm3": 3.71, "volume_Å3_per_atom": 21.96, "magnetic_order": "ferromagnetic", "kind_of_order_is_decided_in_this_method": false, "net_moment_μB_per_formula_unit": 1.0, "dimensions_of_bonding": 3, "is_polar": false, "nearest_neighbours_Å": {"Y–F": 2.16, "K–F": 2.5, "Cs–F": 3.33}, "neighbours": {"Cs1": "12 F (6 at 3.34 and 6 at 3.48 Å) [CsF₁₂ cuboctahedron]", "Cs2": "12 F (3 at 3.33, 6 at 3.36 and 3 at 3.51 Å) [CsF₁₂ cuboctahedron]", "K": "6 F (3 at 2.50 and 3 at 2.54 Å) [KF₆ octahedron, angles 82 to 94°]", "Y": "6 F at 2.16 Å [YF₆ octahedron]", "F1": "2 K at 2.54 Å (180° apart) and 4 Cs (2 at 3.33 and 2 at 3.34 Å)", "F2": "1 Y at 2.16 Å, 1 K at 2.50 Å and 4 Cs (2 at 3.36, 1 at 3.48 and 1 at 3.51 Å)"}, "shortest_distances_of_other_pairs_Å": {"Cs–K": 4.0}, "lowest_mixture_of_other_formulas": [{"formula": "Cs2KYF6", "space_group": "Fm-3m", "share_of_atoms": 0.667, "formation_energy_eV_per_atom": -3.597, "structure_is_from": "the Materials Project"}, {"formula": "CsF2", "space_group": "I4/mmm", "share_of_atoms": 0.2, "formation_energy_eV_per_atom": -2.049, "structure_is_from": "Alexandria"}, {"formula": "KF", "space_group": "Fm-3m", "share_of_atoms": 0.133, "formation_energy_eV_per_atom": -2.929, "structure_is_from": "the Materials Project"}], "energy_above_that_mixture_meV_per_atom": 64}, "structure": {"cell": {"a": 6.682, "c": 8.518}, "sites": [["Cs", "1a", 0, 0, 0], ["Cs", "2d", "1/3", "2/3", 0.3181], ["K", "2d", "1/3", "2/3", 0.8059], ["Y", "1b", 0, 0, 0.5], ["F", "3e", 0.5, 0, 0], ["F", "6i", 0.1518, 0.8482, 0.6479]], "relaxed_in": "r²SCAN", "before_relaxation": {"source": "a calculated one from the Alexandria database", "space_group": "P-3m1", "cell": {"a": 6.859, "c": 8.544}, "sites": [["Cs", "1a", 0, 0, 0], ["Cs", "2d", "1/3", "2/3", 0.3001], ["K", "2d", "1/3", "2/3", 0.8047], ["Y", "1b", 0, 0, 0.5], ["F", "3e", 0.5, 0, 0], ["F", "6i", 0.1491, 0.8509, 0.6507]]}}, "notes_on_the_results": {"notes": ["DFT reaches this structure both by itself and after a learned potential has taken the relaxation's first steps. No distortion of lower symmetry was looked for, except any that an order of spins or orbitals brings, so the crystal may be unstable against one.", "The magnetic order is undecided, since the lowest states are too close to rank with confidence.", "Its Fermi level lies less than 0.1 eV below a gap of about 7.1 eV, with 1 hole between them for every 15 atoms. The crystal's carriers and moments are those of holes in its anions' p bands. A functional without exact exchange spreads such holes too far, and so can a hybrid on the same symmetric structure. A real crystal would probably trap them, on single anions or in bonds between two, and not be a magnetic metal."]}, "run_times": {"relaxation_and_ground_state": ["The learned potential PET-MAD, first guess at the structure, which DFT may not use (15 atoms): 10 s on 4 vCPUs (AMD EPYC).", "r²SCAN single point, 4 runs (15 atoms): from 13 s (72 k-points, light settings) to 29 s (36 k-points, spin-polarised) on 4 vCPUs (Intel Xeon), summing to 93 s.", "r²SCAN single point, 7 runs (spin-polarised): from 6 s (30 atoms, 36 k-points, light settings) to 56 s (30 atoms, 144 k-points) on 16 vCPUs, summing to 2.8 min.", "r²SCAN relaxation, 2 runs (15 atoms, spin-polarised): 22 s (4×4×4 k-mesh, 5 steps) and 30 s (144 k-points, 6 steps) on 16 vCPUs (Intel Xeon).", "r²SCAN single point with band energies, 2 runs (15 atoms, 288 k-points, spin-polarised): 14 s (bands at 104 k-points) and 19 s (bands at 8 k-points) on 16 vCPUs.", "Together these used 74 vCPU-minutes."]}}